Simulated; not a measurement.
{"formula": "CsAgCrCl6", "space_group": "C2", "property": "relaxed structure and formation energy", "method": {"name": "r²SCAN+U+rVV10 (U = 1 eV on Cr)", "program": "dft", "known_error": "On oxides and halides with a U in our tests, it missed measured formation enthalpies by 0.03 eV per atom and volumes by 2% on average. Its competing phases and elements may have used any of our builds. Put on one zero, their energies agreed within 0.13 meV per atom in nine of ten, but about one magnetic run in fifty ended in another state."}, "notes": ["A learned potential took the relaxation's first steps, and DFT finished it. No distortion of lower symmetry was looked for, except any that an order of spins or orbitals brings, so the crystal may be unstable against one.", "The hull is built from a list of measured and predicted phases of these elements, in the same method. Most of those were relaxed by a learned potential and then loosely by DFT, which in a few left the potential's cell as it was.", "The energies of the metals with a U, and of O₂, F₂ and Cl₂, each have a shift that is fitted to measured formation enthalpies.", "A label such as Cl1 counts that element's sites, in the structure's order.", "The formation energy is relative to bcc Cs, fcc Ag, Cr's fitted energy and Cl₂'s fitted energy.", "Our list of phases has no other structure of this formula, so none was compared.", "Its gap is called direct or indirect in the zone of the magnetic cell, which is twice as large as the crystal's primitive cell and folds its bands.", "r²SCAN+U+rVV10 can choose the wrong magnetic order, or give one to a crystal that really has none."], "caution": "Some of these results are doubtful; see the notes after them.", "structure": {"cell": {"a": 6.648, "b": 10.768, "c": 7.695, "beta": 92.21}, "sites": [["Cs", "2a", 0, 0, 0], ["Ag", "2b", 0, 0.6877, 0.5], ["Cr", "2b", 0, 0.3504, 0.5], ["Cl", "4c", 0.1264, 0.5138, 0.6843], ["Cl", "4c", 0.1436, 0.2097, 0.6949], ["Cl", "4c", 0.2011, 0.8495, 0.6581]], "relaxed_in": "r²SCAN+U+rVV10 (U = 1 eV on Cr)", "before_relaxation": {"source": "a calculated one from the Alexandria database", "space_group": "C2", "cell": {"a": 6.849, "b": 11.213, "c": 7.635, "beta": 91.96}, "sites": [["Cs", "2a", 0, 0, 0], ["Ag", "2b", 0, 0.683, 0.5], ["Cr", "2b", 0, 0.347, 0.5], ["Cl", "4c", 0.1185, 0.5056, 0.6853], ["Cl", "4c", 0.1377, 0.2128, 0.6956], ["Cl", "4c", 0.21, 0.8441, 0.6539]]}}, "values": {"formation_energy_eV_per_atom": -1.291, "energy_above_hull_meV_per_atom": 91, "band_gap_eV": 0.63, "gap_is_direct": false, "least_direct_gap_eV": 0.68, "density_g_per_cm3": 3.05, "volume_Å3_per_atom": 30.58, "magnetic_order": "antiferromagnetic", "kind_of_order_is_decided_in_this_method": true, "net_moment_μB_per_formula_unit": 0.0, "dimensions_of_bonding": 3, "is_polar": true, "nearest_neighbours_Å": {"Cr–Cl": 2.31, "Ag–Cl": 2.48, "Cs–Cl": 3.41}, "neighbours": {"Cs": "6 Cl (4 at 3.41 and 2 at 3.42 Å)", "Ag": "6 Cl (2 at 2.48, 2 at 2.49 and 2 at 2.86 Å) [AgCl₆ octahedron, uneven bonds, angles 76 to 97°]", "Cr": "6 Cl (2 at 2.31, 2 at 2.37 and 2 at 2.39 Å) [CrCl₆ octahedron, angles 85 to 98°]", "Cl1": "1 Cr at 2.39 Å, 1 Ag at 2.48 Å (Cr–Cl–Ag 96°) and 1 Cs at 3.41 Å", "Cl2": "1 Cr at 2.31 Å, 1 Ag at 2.86 Å (Cr–Cl–Ag 93°) and 1 Cs at 3.42 Å", "Cl3": "1 Cr at 2.37 Å, 1 Ag at 2.49 Å (Cr–Cl–Ag 101°) and 1 Cs at 3.41 Å"}, "shortest_distances_of_other_pairs_Å": {"Ag–Cr": 3.63}, "lowest_mixture_of_other_formulas": [{"formula": "CsAgCl3", "space_group": "I4/mmm", "share_of_atoms": 0.556, "formation_energy_eV_per_atom": -1.346, "structure_is_from": "the Materials Project"}, {"formula": "CrCl3", "space_group": "R-3", "share_of_atoms": 0.444, "formation_energy_eV_per_atom": -1.428, "structure_is_from": "the Materials Project"}], "energy_above_that_mixture_meV_per_atom": 91}, "notes_on_the_results": {"notes": ["Through its 6 Cl, Ag shares edges with 3 Cr. Through its 6 Cl, Cr shares edges with 3 Ag. That count leaves out Cs.", "Occupations of the d shells' natural orbitals, out of 1 for each spin, with U = 1 eV on Cr: Cr, majority 0.98 × 3, 0.37, 0.36 and minority 0.26, 0.25, 0.09, 0.08 × 2.", "The crystal has moments on Ag, which has no U, and in our tests on such compounds the gap in r²SCAN+U+rVV10 was typically a third of HSE06's."]}, "run_times": {"relaxation_and_ground_state": ["The learned potential PET-OMat, first guess at the structure, which DFT may not use (9 atoms): 10 s on 4 vCPUs (AMD EPYC).", "r²SCAN+U+rVV10 single point, 10 runs (9 atoms): from 23 s (63 k-points, light settings) to 40 s (32 k-points, spin-polarised) on 4 vCPUs (Intel Xeon), summing to 5.1 min.", "r²SCAN+U+rVV10 single point, 21 runs (spin-polarised): from 11 s (9 atoms, 90 k-points, light settings) to 56 s (9 atoms, 192 k-points) on 16 vCPUs (Intel Xeon), summing to 8.6 min.", "r²SCAN+U+rVV10 search for the lowest filling of the orbitals (9 atoms, 12 k-points, spin-polarised, light settings): 48 s on 4 vCPUs (Intel Xeon).", "r²SCAN+U+rVV10 relaxation, 3 runs (spin-polarised): from 21 s (9 atoms, 63 k-points, 6 steps) to 41 s (18 atoms, 36 k-points, 5 steps) on 16 vCPUs (Intel Xeon), summing to 87 s.", "r²SCAN+U+rVV10 single point with band energies, 2 runs (18 atoms, 80 k-points, spin-polarised): 38 s (bands at 23 k-points) and 89 s (bands at 88 k-points) on 16 vCPUs (Intel Xeon).", "Together these used 3.7 vCPU-hours."]}}